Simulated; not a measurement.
{"title": "Y dissolved in OsAl", "series": ["Guests in OsAl, on the Al site", "Guests in OsAl, on the Os site", "Y in intermetallic compounds, on a host atom's site"], "method": "Plane-wave PAW DFT in our DFT code, in a neutral periodic cell of the ideal crystal, of fixed size, at 0 K, with no zero-point energy or spin–orbit coupling. The learned potential PET-MAD-S 1.6 proposed starting structures, and gives none of the values. r²SCAN relaxed them with quicker settings: a 2×2×2 k-mesh, a smearing of 0.2 eV, coarser grids, larger cores for a host's late metals, and plane waves that fade out around 390 eV. r²SCAN's energies are single points at those structures, on a 5×5×5 mesh (interpolated from a coarser one) with that cutoff at 570 eV and a search for lower electronic and magnetic states, and are extrapolated from a smearing of 0.1 eV to none. PBEsol, RPBE and optB86b-vdW gave single points on the coarse mesh, with spin only where r²SCAN has moments and with those structures stretched to each one's own lattice, and take r²SCAN's correction for the mesh.", "definitions": "A solution energy is that of putting one guest atom in the crystal, and is positive where that costs energy. The guest comes from hexagonal close-packed Y. A removed host atom goes to a reservoir at either of two limits. Each is where the host meets that pure element (hexagonal close-packed Os; face-centred cubic Al) or, if that comes first, where the other element's vacancies cost nothing. Each method has its own limits, which are named as in r²SCAN. These are outer bounds, which ignore antisites, the host's other compounds and any that the guest would form. A relaxation volume is by how much the defect would swell a free crystal, from the cell's pressure. The strain energy is roughly what that swelling would take off the solution energy, and hasn't been taken off. A route's highest saddle includes the making of any vacancy, and so is its activation energy in equilibrium, along its easiest direction. Routes and sites that aren't listed aren't compared, and may be lower.", "known_errors": "These solution energies haven't been checked against measurements. In compounds, activation energies were on average 51% off the measured ones, and 9 of 10 were too high. That misses our mark for the values. In tests, a final mesh 1.6 times as dense moved 9 solution energies by 0.03 eV on average (0.9% of their size, and 0.06 eV at most). Cells of twice the size moved 15 solution energies by 0.05 eV on average (1.4% of their size, and 0.19 eV at most). VASP in our DFT code's place moved 9 solution energies by 0.01 eV on average (0.3% of their size, and 0.03 eV at most).", "doubts": ["Some of these results are doubtful; see the notes after them."], "host": {"name": "OsAl", "structure": "CsCl type", "space_group": "Pm-3m (221)", "r²SCAN lattice constants, Å": [2.998, 2.998, 2.998], "r²SCAN bulk modulus, GPa": 253, "supercell": "108 sites, at least 12.72 Å from their images", "formation energy, eV per atom": {"r²SCAN": -0.44, "PBEsol": -0.35, "RPBE": -0.36, "optB86b-vdW": -0.37}, "r²SCAN mean Bader charges, e": {"Os": -2.29, "Al": 2.29}, "r²SCAN chemical potentials, in eV from the pure elements'": {"Os-rich": {"Os": 0.0, "Al": -0.89}, "Al-rich": {"Os": -0.89, "Al": 0.0}}}, "sites": {"on the Os site": {"solution energy, eV": {"against pure Os": {"r²SCAN": 1.48, "PBEsol": 1.3, "RPBE": 1.35, "optB86b-vdW": 1.22}, "Os-rich": {"r²SCAN": 1.48, "PBEsol": 1.3, "RPBE": 1.35, "optB86b-vdW": 1.22}, "Al-rich": {"r²SCAN": 0.59, "PBEsol": 0.59, "RPBE": 0.63, "optB86b-vdW": 0.49}}, "agreement": "r²SCAN, PBEsol, RPBE and optB86b-vdW put its value against pure Os from 1.22 to 1.48 eV, a spread of 18% of r²SCAN's value.", "in r²SCAN": {"guest's nearest atoms' distances, Å": {"Al": [2.8, 2.8, 2.8, 2.8, 2.8, 2.8, 2.8, 2.8], "Os": [2.96, 2.96, 2.96, 2.96, 2.97, 2.97]}, "guest's Bader charge, e": 1.35, "guest's Bader volume, Å³": 12.9, "guest's moment, μB": 0.0, "relaxation volume, Å³": 13.4, "those distances in the perfect crystal, Å": {"Al": [2.6, 2.6, 2.6, 2.6, 2.6, 2.6, 2.6, 2.6], "Os": [3.0, 3.0, 3.0, 3.0, 3.0, 3.0]}, "guest's distance from the site, Å": 0.0, "largest move of a host atom, Å": 0.2, "strain energy of the fixed cell, eV": 0.1, "atoms around the guest (x y z from it, Å)": "Al 1.62 1.62 -1.61; Al 1.62 -1.62 -1.61; Al -1.62 -1.62 1.61; Al 1.62 -1.62 1.61; Al -1.62 1.61 -1.61; Al 1.62 1.62 1.61; Al -1.62 1.62 1.61; Al -1.62 -1.62 -1.61; Os 0.00 2.96 0.00; Os 2.96 0.00 0.00; Os 0.00 -2.96 0.00; Os -2.96 0.00 0.00; Os 0.00 0.00 -2.97; Os 0.00 0.00 2.97"}}, "on the Al site": {"solution energy, eV": {"against pure Al": {"r²SCAN": 2.22, "PBEsol": 1.95, "RPBE": 1.98, "optB86b-vdW": 1.8}, "Os-rich": {"r²SCAN": 1.33, "PBEsol": 1.24, "RPBE": 1.26, "optB86b-vdW": 1.06}, "Al-rich": {"r²SCAN": 2.22, "PBEsol": 1.95, "RPBE": 1.98, "optB86b-vdW": 1.8}}, "agreement": "r²SCAN, PBEsol, RPBE and optB86b-vdW put its value against pure Al from 1.80 to 2.22 eV, a spread of 19% of r²SCAN's value.", "in r²SCAN": {"guest's nearest atoms' distances, Å": {"Os": [2.73, 2.73, 2.73, 2.73, 2.73, 2.73, 2.73, 2.73], "Al": [3.01, 3.01, 3.01, 3.01, 3.01, 3.01]}, "guest's Bader charge, e": 1.48, "guest's Bader volume, Å³": 11.2, "guest's moment, μB": 0.0, "relaxation volume, Å³": 12.7, "those distances in the perfect crystal, Å": {"Os": [2.6, 2.6, 2.6, 2.6, 2.6, 2.6, 2.6, 2.6], "Al": [3.0, 3.0, 3.0, 3.0, 3.0, 3.0]}, "guest's distance from the site, Å": 0.0, "largest move of a host atom, Å": 0.14, "strain energy of the fixed cell, eV": 0.09, "atoms around the guest (x y z from it, Å)": "Os -1.57 1.58 1.58; Os -1.58 -1.57 1.58; Os 1.58 -1.58 -1.58; Os 1.58 1.58 -1.58; Os -1.58 -1.57 -1.58; Os -1.57 1.58 -1.58; Os 1.58 1.58 1.58; Os 1.58 -1.58 1.58; Al 3.01 0.00 0.00; Al 0.00 -3.01 0.00; Al -3.01 0.00 0.00; Al 0.00 3.01 0.00; Al 0.00 0.00 3.01; Al 0.00 0.00 -3.01"}}}, "compared": {"Os-rich": {"lowest of these sites": {"r²SCAN": "Al site", "PBEsol": "Al site", "RPBE": "Al site", "optB86b-vdW": "Al site"}, "each route's highest saddle over the guest on its lowest site, eV": {"by Os vacancies": {"r²SCAN": 4.12, "PBEsol": 4.13, "RPBE": 3.78, "optB86b-vdW": 4.03}, "by Al vacancies": {"PBEsol": 5.96, "RPBE": 5.4, "optB86b-vdW": 5.62}}, "lowest of these routes": {"r²SCAN": "by Os vacancies", "PBEsol": "by Os vacancies", "RPBE": "by Os vacancies", "optB86b-vdW": "by Os vacancies"}}, "Al-rich": {"lowest of these sites": {"r²SCAN": "Os site", "PBEsol": "Os site", "RPBE": "Os site", "optB86b-vdW": "Os site"}, "each route's highest saddle over the guest on its lowest site, eV": {"by Os vacancies": {"r²SCAN": 3.09, "PBEsol": 3.37, "RPBE": 2.96, "optB86b-vdW": 3.13}, "by Al vacancies": {"PBEsol": 8.02, "RPBE": 7.48, "optB86b-vdW": 7.67}}, "lowest of these routes": {"r²SCAN": "by Os vacancies", "PBEsol": "by Os vacancies", "RPBE": "by Os vacancies", "optB86b-vdW": "by Os vacancies"}}}, "notes_on_the_results": {"doubts": ["The route by Os vacancies has doubts, which its own record lists.", "The route by Al vacancies has doubts, which its own record lists."]}, "run_times": ["r²SCAN relaxation of the perfect supercell, in our DFT code (108 atoms): 31 s on 16 vCPUs (AMD EPYC).", "r²SCAN single points at the full cutoff, on the fine mesh with a search for lower electronic states, and on the coarse mesh, in our DFT code, 3 runs (108 atoms): 37 to 65 s each on one H100.", "single points in PBEsol, RPBE, optB86b-vdW, in our DFT code, 3 runs (108 atoms): 10 to 16 s each on one H100.", "relaxations of a reference crystal or molecule in each functional, in our DFT code, 8 runs (1 to 2 atoms): 6 to 21 s each on 8 vCPUs (AMD EPYC, Intel Xeon).", "a search for single sites' forms with the learned potential PET-MAD-S 1.6, which only proposes structures, 2 runs (108 atoms): 69 to 99 s each on 4 vCPUs (AMD EPYC).", "r²SCAN relaxations of one site, in our DFT code, 2 runs (108 atoms): 42 to 49 s each on 8 vCPUs (AMD EPYC 9755)."]}